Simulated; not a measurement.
{"formula": "Ga5As3S3", "space_group": "Pmm2", "property": "point defect", "of": {"defect": "As vacancy", "site": ["As", "1c", 0.5, 0, 0.2597]}, "method": {"name": "HSE06 supercell at one k-point, with the atoms held where r²SCAN left them after a search in PBEsol, and corrected for its size", "program": "VASP 6.6.1, with our DFT code for the band gap and the permittivities, and pydefect 0.10.1 for the correction", "known_error": "Seven anion vacancies' levels were 0.5 eV from measured ones on average."}, "notes": ["The remaining notes are on the crystal's structure and ground state.", "The gap in r²SCAN is typically 20 to 30% too narrow, by our tests."], "caution": "Some of these results are doubtful; see the notes after them.", "structure": {"cell": {"a": 3.884, "b": 11.606, "c": 5.577}, "sites": [["Ga", "1a", 0, 0, 0], ["Ga", "2g", 0, 0.3454, 0.0274], ["Ga", "2h", 0.5, 0.1748, 0.5042], ["As", "1c", 0.5, 0, 0.2597], ["As", "2g", 0, 0.1767, 0.7627], ["S", "1b", 0, 0.5, 0.7964], ["S", "2h", 0.5, 0.3401, 0.2738]], "relaxed_in": "r²SCAN", "starting_structure": "a calculated one, made by putting other elements into a structure from the Materials Project or the Crystallography Open Database and relaxing it with the learned potential PET-OMat"}, "values": {"host_band_gap_eV": 1.71, "stable_charges": [1, -1, -3], "further_charges_may_be_stable": true, "transition_levels": [{"charges": "+1/-1", "above_valence_band_eV": 0.77, "below_conduction_band_eV": 0.94}, {"charges": "-1/-3", "above_valence_band_eV": 1.48, "below_conduction_band_eV": 0.24}]}, "ground_state": {"method": "r²SCAN", "program": "our DFT code", "energy_above_hull_meV_per_atom": 20, "magnetic_order": "none"}, "notes_on_the_results": {"notes": ["Charges from +3 to −3 were calculated, in a supercell of 55 atoms whose images lie 9.6 Å apart. There, at one mean-value k-point, away from Γ, VASP relaxed 21 defect structures with PBEsol, and then, with r²SCAN, the best at each charge that the defect held. A relaxation stops, often at its first step in the second functional, once it is predicted to gain under 4 meV more in the first or 8 meV in the second, and that gain is counted. One that runs out of steps may have up to 50 meV left. The size correction (after Kumagai and Oba) uses a static permittivity of 10.2 to 12.7 by axis. Of two sites it is on the one that is lowest at a charge of +3, by 0.19 eV in PBEsol. Its other charges were started only there, and on another site its levels may differ.", "VASP then ran HSE06 on five of the defect's structures and on the perfect cell, with the atoms held. Those are the states that were stable in r²SCAN or might become so, and the hybrid hasn't tested any other charge. The valence-band top is the perfect cell's highest level, moved by r²SCAN's step from its k-point to the true top, and the gap of 1.7 eV is HSE06's by our DFT code.", "As the Fermi level rises through the gap, the defect's charge goes from +1 to −1, then −3. (+1/−1) lies 0.77 eV above the valence-band top and 0.94 eV below the conduction-band bottom. It takes more than one electron at once (negative U), and there the charge 0 lies 0.27 eV higher. (−1/−3) lies 1.48 eV above the valence-band top and 0.24 eV below the conduction-band bottom. It takes more than one electron at once (negative U), and there the charge −2 lies 0.45 eV higher.", "Counting from the valence-band top, the study from r²SCAN's energies, in the same gap, has (+1/−1) at 0.66 eV; (−1/−3) at 1.28 eV.", "At a charge of +1, its 4 nearest Ga (at first 2.43 Å away) move by up to 0.5 Å outwards and 0.5 Å inwards. At a charge of −1, its 4 nearest Ga (at first 2.43 Å away) move about 0.45 Å inwards. At a charge of −3, one Ga atom nearby moves 1.9 Å, into the empty site, and then has 3 Ga at 2.46 Å and 1 As at 2.96 Å.", "That near the conduction-band bottom, and at so high a charge, (−1/−3) may not lie in the gap at all, given the error of the correction for the cell's size.", "At a charge of −3 it has in effect become Ga on As's site beside a vacancy of Ga. No barrier to that change was calculated, so a plain vacancy may persist, with other levels. Only the nearest neighbours are listed, so longer bonds may be left out.", "The study in r²SCAN has these doubts, which the hybrid hasn't tested. With the Fermi level at the valence-band top, S on As's site and a distant vacancy of S together cost 1.5 eV less, so there this vacancy may turn into such a pair."]}, "run_times": {"this_property": ["Our DFT code, r²SCAN single point (11 atoms, 32 k-points): 12 s on 4 vCPUs (Intel Xeon).", "Our DFT code, HSE06 single point with band energies (11 atoms, 64 k-points, bands at 4 k-points): 1.8 min on 16 vCPUs (AMD EPYC).", "Our DFT code, r²SCAN single point with band energies (11 atoms, 72 k-points, bands at 4 k-points): 20 s on 4 vCPUs (Intel Xeon).", "Our DFT code, r²SCAN DFPT Γ-point phonons, permittivity and Born charges with their ground state (11 atoms, 100 k-points, further k-points of its own for the field's response): 2.2 min on 16 vCPUs (Intel Xeon).", "pydefect, finite-size charge corrections, 28 runs: 2 to 3 s each on 4 vCPUs, summing to 60 s.", "Its runs, timed or not, include those on the perfect crystal, and the semilocal search for the defect's structures."]}}